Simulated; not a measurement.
{"fragment": "HCHO", "formula": "CH2O", "covered_by": "(EtCp)*, 4 in the cell, or 2.3 a nm²", "abbreviations": {"EtCp": "ethylcyclopentadienyl, C7H9"}, "face": "Mo(110)", "about": "Part of a network of reactions for the thermal atomic layer deposition of Mo on itself. The slab was cut from the crystal at rev-vdW-DF2's lattice (a = 3.149 Å), and is 6.7 Å thick, with its lowest 50% of atoms held. In rev-vdW-DF2's tests of this slab with Cl, CO and an adatom, a finer k-mesh than the energies' moved an energy of adsorption by up to 0.03 eV (1.5%), a wider cell (where the site was the same) by 0.02 eV (0.8%), and more held layers by 0.02 eV (0.9%), where the percentages are of those energies' mean size. ", "method": "Plane-wave PAW DFT in our DFT code. rev-vdW-DF2 made the structures and vibrations, from starts that learned potentials proposed, and r²SCAN+rVV10, optB88-vdW and RPBE are single points on those structures. optB88-vdW is close kin to rev-vdW-DF2, so their agreement shows little. RPBE has no dispersion, so it binds large fragments too weakly, to the slab and to each other. A star marks what is adsorbed. Energies are electronic, with no zero-point energy unless they say so. PET-MAD ran with D3 dispersion. The slab is Mo100, with its lowest 50 atoms held, in a cell of 1.75 nm² by 25 Å, with a dipole correction. Its k-mesh is 2×2 shifted for structures and 3×3 for energies, which are extrapolated from a Gaussian smearing of 0.2 eV. Each energy had a search for lower electronic states. rev-vdW-DF2's also tested for a magnet, and the other methods have spin only where it found one. In a bond or a structure the slab's atoms are marked (s) and the layer's (l), and z is from the slab's highest atom under the layer alone. Atoms count as bonded within 1.22 times the sum of their covalent radii plus 0.1 Å, and hollows of different stacking aren't told apart. Wavenumbers are with the slab held still, so by the reduced mass the stretch of a bond to one of its atoms is too low, by up to about half where that atom is much the lighter. The layer is held still too, so the stretch of a heavy atom's bond to one of its light atoms can be several times too low. The layer's copies are spectators, and whatever the equation names is added to them. Every structure has that same count, which stay whole on the slab but are arranged anew, and its energy is taken against the layer alone, as its own search arranged it, which needn't be the lowest way. What is added can squeeze the spectators into the rest of a small cell, which can cost more than on a wide face at this coverage. Only a metal atom that is added, bare or in a complex, may bond to spectators, and not if one of its ligands is their like. Any other bond to one counts as another species, and so as another step. Whether such a layer would form, or last at a process's temperature, isn't tested here.", "the_layer_alone_in_rev-vdW-DF2": {"copies_by_their_bonds": {"C to 1 Mo; C to 2 Mo (×4)": 3, "C to 1 Mo (×2); C to 2 Mo; C to 3 Mo (×2)": 1}}, "known_errors": ["Against 9 binding energies of H, O and small molecules on Ru, Rh and Ir, derived from measurements, the mean absolute error was 0.33 eV (29% of the mean size) in rev-vdW-DF2, 0.49 (43%) in r²SCAN+rVV10, 0.33 (29%) in optB88-vdW and 0.29 (25%) in RPBE. In rev-vdW-DF2, all of them were too strong. RPBE's error is mostly that of NH₃ and two alkanes, which it binds too weakly or not at all. In rev-vdW-DF2, 7 differences between them of over 0.2 eV (0.61 on average) were 25% off, and 100% had the right sign. So rev-vdW-DF2 missed our pass mark (0.2 eV and 25%, with differences under 50% off and 85% right in sign). Trends between faces are barely tested. No measured case had a halogen, a precursor or a large ligand, or was on Mo or a compound.", "That check is of clean faces. Among spectators only two values were checked, water's binding among O on Ru and CO's barrier to burning among O on Rh (with 0.44 of a layer, against the measured 0.5), and the mean absolute error was 0.18 eV (20% of the mean size) in rev-vdW-DF2, 0.33 (37%) in r²SCAN+rVV10, 0.18 (21%) in optB88-vdW and 0.27 (30%) in RPBE. These are too few for a pass.", "A lower arrangement may exist. A fragment that is no step's reactant has seldom had such a start.", "Of 161 random states and tops on covered faces, a search twice as long from another seed found one lower by over 0.1 eV for 29 (18%), by 1.12 eV at most, and only a higher one for 25. It found one for 1 of the 2 that had none.", "In 14 random cases with no spin in the narrower cells, VASP's r²SCAN+rVV10 gave the saddles' heights over their two ends within 0.008 eV of this program's on average (1.0% of their mean size), and 0.04 eV at worst."], "search": "The learned potential PET-MAD relaxed 73 starts, and then 32 changes to the lowest. Some were set aside, as it bonded to a spectator (3 starts). Another learned potential relaxed the lowest again. DFT relaxed 5 of the proposed structures. The given state is from one that was taken from the path of a step.", "reaction": "HCHO(g) → HCHO*", "its_energy_eV": {"covered": {"rev-vdW-DF2": -2.35, "r²SCAN+rVV10": -2.67, "optB88-vdW": -2.31, "RPBE": -1.21, "range": "1.46 eV, 68% of their mean size (0.36 eV without RPBE)", "signs": "agree"}, "clean": {"rev-vdW-DF2": -2.39, "r²SCAN+rVV10": -2.68, "optB88-vdW": -2.33, "RPBE": -1.57}}, "rise_from_the_clean_face_eV": {"rev-vdW-DF2": 0.04, "r²SCAN+rVV10": 0.01, "optB88-vdW": 0.02, "RPBE": 0.36, "range": "0.35 eV, 326% of their mean size (0.03 eV without RPBE)", "signs": "too near zero to tell"}, "in_rev-vdW-DF2": {"bonded": "C to 3 Mo; H to 1 Mo; O to 2 Mo", "bonded_on_the_clean_face": "C to 3 Mo; H to 1 Mo; O to 2 Mo", "bonds_to_the_slab_Å": {"C1–Mo(s)": [2.33, 2.45, 2.46], "H3–Mo(s)": [2.04], "O4–Mo(s)": [2.09, 2.25]}, "own_bonds_Å": {"C1–H2": 1.11, "C1–H3": 1.15, "C1–O4": 1.43}, "bader_charge_e": -1.02, "bader_charges_e": {"C1": 0.02, "H2": 0.03, "H3": -0.04, "O4": -1.04}, "work_function_eV": {"the_layer_alone": 3.34, "with_it": 3.41}, "wavenumbers_cm-1": "199 239 338 389 440 586 863 1074 1151 1384 2397 2902", "to_the_nearest_spectators_Å": ["H2–H(l) 2.02", "H3–H(l) 2.12", "O4–C(l) 2.95"], "structure_Å": "C1 0.00 0.00 1.58; H2 -0.68 0.24 2.42; H3 0.93 0.64 1.80; O4 0.41 -1.37 1.63; Mo(s) -1.55 0.87 -0.10; Mo(s) -0.69 -1.64 -0.12; Mo(s) 1.16 0.96 -0.20; Mo(s) 2.02 -1.74 0.09; H(l) -2.56 -0.19 3.00; H(l) 2.45 1.56 2.95; C(l) 3.31 -1.70 2.05"}, "notes": ["Some of the clean face's values are from a cell of another width."], "run_times": ["a search for a fragment's layers with the learned potential PET-MAD (244 atoms): 8,285 s on 16 vCPUs (AMD EPYC).", "anneals by molecular dynamics, and relaxations with a learned potential, and not DFT (164 atoms): 132 s on one shared H100.", "relaxations with a learned potential, and not DFT, 2 runs (164 to 168 atoms): 2 to 3 s each on one shared H100.", "rev-vdW-DF2 relaxation of a slab in our DFT code, 9 runs (164 to 168 atoms): 73 to 925 s each on 16 vCPUs (AMD EPYC, Intel Xeon).", "a run of our DFT code that needed more memory, 2 runs (164 to 168 atoms): 347 to 486 s each on 16 vCPUs (AMD EPYC, Intel Xeon).", "rev-vdW-DF2 single point on a slab in our DFT code, with a search for lower electronic states, 2 runs (164 to 168 atoms): 299 to 322 s each on 32 vCPUs (AMD EPYC).", "a search for a fragment's poses with the learned potential PET-MAD (104 atoms): 108 s on 16 vCPUs (AMD EPYC).", "a search for a fragment's poses among spectators with the learned potential PET-MAD (168 atoms): 1,088 s on 16 vCPUs (AMD EPYC).", "rev-vdW-DF2 single point on a slab in our DFT code, with a search for lower electronic states, 2 runs (164 atoms): 218 to 1,869 s each on 16 vCPUs (Intel Xeon).", "r²SCAN+rVV10 single point on a slab in our DFT code, with a search for lower electronic states, 2 runs (164 to 168 atoms): 355 to 633 s each on 16 vCPUs (AMD EPYC, Intel Xeon).", "optB88-vdW single point on a slab in our DFT code, with a search for lower electronic states, 2 runs (164 to 168 atoms): 138 to 182 s each on 16 vCPUs (AMD EPYC).", "RPBE single point on a slab in our DFT code, with a search for lower electronic states, 2 runs (164 to 168 atoms): 117 to 348 s each on 16 vCPUs (AMD EPYC, Intel Xeon).", "rev-vdW-DF2 force constants of an adsorbate by finite differences in our DFT code (168 atoms): 2,024 s on 16 vCPUs (Intel Xeon)."]}